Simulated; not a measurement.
{"formula": "CeAgAl3", "space_group": "I4mm", "property": "plasma frequency and Fermi velocity", "method": {"name": "r²SCAN", "program": "The DFT code and BoltzTraP2 26.3.1", "known_error": "In our tests on 28 metals, its plasma frequencies missed the measured ones by 13% in the median and were mostly too high, most of all in the magnets Fe and FeSn, at 1.7 and 2.6 times the measured."}, "notes": ["BoltzTraP2 interpolated the bands from 1156 irreducible k-points. The sums over the Fermi surface are at 300 K, without spin–orbit coupling, averaged over magnetic domains. The plasma frequency is Drude's, unscreened. All electrons are taken to have one mean free path λ, which isn't calculated. Correlations that make electrons heavier are left out.", "These are the figures of the magnetic order that is given, and can change much with that order.", "Where Ce's 4f states lie at the Fermi level, their correlation can make the real velocity and plasma frequency far lower.", "The remaining notes are on the crystal's structure and ground state.", "r²SCAN leaves the 4f electron of trivalent Ce at the Fermi level, which can make an insulator a metal. A partly filled 4f shell has several states in r²SCAN, and a calculation can end in one that is up to 0.1 eV per atom above the lowest.", "r²SCAN can give a metal moments that are too large, or that the real one lacks, and can choose the wrong order."], "caution": "The crystal's structure or ground state is in some doubt; see the notes after the results.", "structure": {"cell": {"a": 4.303, "c": 11.121}, "sites": [["Ce", "2a", 0, 0, 0], ["Ag", "2a", 0, 0, 0.3648], ["Al", "2a", 0, 0, 0.5914], ["Al", "4b", 0, 0.5, 0.2366]], "relaxed_in": "r²SCAN", "starting_structure": "a calculated one from the Materials Project"}, "values": {"plasma_frequency_eV": 3.28, "rms_fermi_velocity_1e5_m_per_s": 5.55, "resistivity_times_mean_free_path_1e-16_ohm_m2": 26.2, "lowest_plasma_frequency_eV": 3.12, "highest_plasma_frequency_eV": 3.36, "resistivity_times_mean_free_path_along_best_axis_1e-16_ohm_m2": 25.3, "resistivity_times_mean_free_path_along_worst_axis_1e-16_ohm_m2": 28.2}, "ground_state": {"method": "r²SCAN", "program": "dft", "energy_above_hull_meV_per_atom": 0, "magnetic_order": "antiferromagnetic", "kind_of_order_is_decided_in_this_method": false}, "notes_on_the_results": {"notes": ["The plasma frequency is 3.36 eV in the ab plane and 3.12 along c, with a root mean square of 3.28. On their own k-mesh, these sums have 0.28 states per eV and atom at the Fermi level.", "The resistivity times λ is 25.3 × 10⁻¹⁶ Ω m² in the ab plane and 28.2 along c, with a harmonic mean of 26.2.", "The remaining notes are on the crystal's structure and ground state.", "Learned potentials relaxed some other structures of this formula and put them higher, and DFT didn't calculate them, so one may still be lower.", "The magnetic order is undecided, since the lowest states are too close to rank with confidence."]}, "run_times": {"this_property": ["r²SCAN single point with band energies, 7 runs (10 atoms, 432 k-points, spin-polarised): from 67 s (bands at 69 k-points) to 2.9 min (bands at 320 k-points) on 16 vCPUs (Intel Xeon), summing to 14 min.", "BoltzTraP2, band interpolation and Boltzmann transport, 4 runs (10 atoms, 12 bands): from 6 s (69 irreducible k-points) to 10 s (1,156 irreducible k-points) on 4 vCPUs (AMD EPYC), summing to 29 s.", "Together these used 3.8 vCPU-hours."]}}